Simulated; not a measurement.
{"formula": "Co2Rh5Ir2", "space_group": "C2/m", "property": "magnetic ground state among collinear orders", "method": {"name": "r²SCAN", "program": "dft", "known_error": "On metals of V to Ni other than oxides and halides in our tests, it told rightly whether a magnet has a net moment or is an antiferromagnet in 82 of 96, made strong magnets' net moments 14% too large on average, and gave moments to 13 of 22 that have no magnetic order. Its competing phases and elements may have used any of our builds. Put on one zero, their energies agreed within 0.13 meV per atom in nine of ten, but about one magnetic run in fifty ended in another state."}, "notes": ["The moments are spins alone, and a site's is that within a sphere whose radius is about 0.4 of its atom's shortest bond.", "A label such as Rh2 counts that element's sites, in the structure's order.", "The values with spin–orbit coupling rest on a further run, with no atom moved and the spins started along c. All the others leave it out.", "r²SCAN puts the magnetic metals Cr, Fe and Co too low in energy beside many of their compounds, so one that has been made can seem unstable, most of all where that element is among its competing phases.", "Plain r²SCAN's moments in the antiferromagnetic metals that we tested were about right where the measured ones are large, but 1 to 2 μB too high where those are about 2 μB or less. Plain r²SCAN also gives moments, small or large, to many metals that have no magnetic order."], "caution": "Some of these results are doubtful; see the notes after them.", "values": {"magnetic_order": "antiferromagnetic", "kind_of_order_is_decided_in_this_method": true, "net_moment_μB_per_formula_unit": 0.0, "site_moments_μB": {"Co": [2.06, -2.06], "Rh2": [0.05, -0.05], "Ir": [0.13, -0.13]}, "with_spin_orbit": {"sizes_of_spin_moments_μB": {"Co": 2.05}}, "without_it_on_the_same_k_points": {"sizes_of_spin_moments_μB": {"Co": 2.07}}, "list_of_orders": [{"order": "spins opposed in none of the Co–Co pairs at 2.53 Å, none at 3.78 Å, none at 3.83 Å and all at 4.66 Å", "energy_meV_per_magnetic_atom": -9.9}, {"order": "the ground state's order (spins opposed in none of the Co–Co pairs at 2.53 Å, none at 3.78 Å, all at 3.83 Å and all at 4.66 Å)", "energy_meV_per_magnetic_atom": -7.2}, {"order": "parallel spins", "energy_meV_per_magnetic_atom": 0}, {"order": "spins opposed in none of the Co–Co pairs at 2.53 Å, none at 3.78 Å, all at 3.83 Å and none at 4.66 Å", "energy_meV_per_magnetic_atom": 0.1}, {"order": "spins opposed in all of the Co–Co pairs at 2.53 Å, none at 3.78 Å, none at 3.83 Å and none at 4.66 Å", "energy_meV_per_magnetic_atom": 51}]}, "structure": {"cell": {"a": 11.286, "b": 3.765, "c": 5.947, "beta": 108.52}, "sites": [["Co", "4i", 0.4496, 0, 0.6641], ["Rh", "2a", 0, 0, 0], ["Rh", "4i", 0.2234, 0, 0.3325], ["Rh", "4i", 0.3366, 0, 0.0006], ["Ir", "4i", 0.1092, 0, 0.6601]], "relaxed_in": "r²SCAN", "starting_structure": "a calculated one from the Alexandria database"}, "ground_state": {"method": "r²SCAN", "program": "dft", "energy_above_hull_meV_per_atom": 52}, "notes_on_the_results": {"notes": ["By their coarse meshes of k-points, the list's energies can be several meV off.", "Spins are parallel out to 3.77 Å, and opposed in all of the Co–Co pairs at 3.79 Å and in none at 4.55 Å.", "This is the lowest state found from 13 collinear starts. The list's distances and energies, per Co, are from rougher runs with fewer k-points, on the structure relaxed from parallel spins. With the two compared states relaxed and with the full k-points, this state lies 13.2 meV per Co below parallel spins. The order that is lowest in the list has no final run to set against this one, so the pattern of the opposed spins is in doubt. The list leaves out further states, from +31 up."]}}